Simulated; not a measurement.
{"formula": "CsPuSeF2", "space_group": "Cmcm", "property": "electric field gradients and quadrupole couplings", "method": {"name": "r²SCAN+rVV10", "program": "dft", "known_error": "These runs use the DFT code's usual PAW data, as the ground state did."}, "notes": ["The gradients are for atoms at rest. Vzz is the tensor's principal value of largest size. A coupling is the size of eQVzz/h, for the isotope's tabulated quadrupole moment Q (Stone, IAEA, INDC(NDS)-0833, 2021).", "Spin–orbit coupling is left out, which can move the gradients at and beside Pu. In our tests it moved some heavy elements' by next to nothing, and Bi's in Bi₂Se₃ by over half.", "The gradients are those of the magnetic state, whose order, uneven filling of the orbitals or slight distortion can give a site a gradient or an asymmetry that the structure's symmetry forbids. Where it makes a site's atoms differ, the largest is given. An NQR line leaves out the hyperfine field of that order, which would split it.", "The remaining notes are on the crystal's structure and ground state.", "A partly filled 5f shell has several states in r²SCAN, and a calculation can end in one that is up to 0.1 eV per atom above the lowest, with another gap and another ranking of the magnetic orders.", "r²SCAN+rVV10 can give a metal moments that are too large, or that the real one lacks, and can choose the wrong order."], "caution": "Some of these results are doubtful; see the notes after them.", "values": {"sites": {"Cs": {"Vzz_1e21_V_per_m2": -4.8, "asymmetry": 0.78, "Vzz_axis": "along c", "isotope": "133Cs", "quadrupole_coupling_size_MHz": 0.398, "highest_NQR_line_MHz": 0.08}, "Pu": {"Vzz_1e21_V_per_m2": null}, "Se": {"Vzz_1e21_V_per_m2": -4.03, "asymmetry": 0.14}, "F": {"Vzz_1e21_V_per_m2": 2.33, "asymmetry": 0.01}}}, "structure": {"cell": {"a": 4.162, "b": 14.712, "c": 8.271}, "sites": [["Cs", "4c", 0, 0.2636, 0.25], ["Pu", "4a", 0, 0, 0], ["Se", "4c", 0, 0.5279, 0.25], ["F", "8f", 0, 0.147, 0.5453]], "relaxed_in": "r²SCAN+rVV10", "starting_structure": "a calculated one from the Alexandria database"}, "ground_state": {"method": "r²SCAN+rVV10", "program": "dft", "energy_above_hull_meV_per_atom": 51, "magnetic_order": "ferromagnetic", "kind_of_order_is_decided_in_this_method": false}, "notes_on_the_results": {"notes": ["In 10²¹ V/m², Vzz comes out as −42.9 (asymmetry 0.13) at Pu. That isn't given as a value, since the f shell may be partly filled, and this calculation can't be relied on for which of its orbitals are filled.", "At Se and F, a coarser mesh of k-points may change the gradient by up to a quarter, or by 0.04 × 10²¹ V/m² where it is small.", "The remaining notes are on the crystal's structure and ground state.", "The ground state's moments on plutonium are the spins alone, without the orbital moments that spin–orbit coupling brings. The real moments on plutonium, and their order, may be quite different, or they may vanish.", "The magnetic order is undecided, since the lowest states are too close to rank with confidence.", "The magnetic order is in doubt, since the runs that ranked the orders may have filled the orbitals differently.", "r²SCAN puts the filled 5f levels of plutonium too high and the empty ones too low, which can close a gap, and then makes its magnetic order unreliable. Such salts are usually insulators, so the real crystal may well have a gap."]}, "run_times": {"this_property": ["r²SCAN+rVV10 single point with electric field gradients (10 atoms, 1,600 k-points, spin-polarised): 1.9 min on 16 vCPUs (Intel Xeon).", "r²SCAN+rVV10 single point with electric field gradients on a coarser k-mesh as a check (10 atoms, 750 k-points, spin-polarised): 2.4 min on 16 vCPUs (Intel Xeon).", "Together these used 70 vCPU-minutes."]}}